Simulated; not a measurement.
{"subject": "Diffusion of one Re adatom on bare RuAl(110)", "series": ["Adatoms on bare RuAl(110), in which the adatom changes", "Re adatoms on bare faces of compounds and semiconductors, in which the substrate changes"], "substrate": "The cell has Al₃₂Ru₃₂ and one adatom, in 11.91 × 10.31 Å at 125°, and is 21.8 Å high. The slab was cut from the bulk crystal, with 4 atomic layers. The lowest 2 are held at the bulk's places. Its lattice constants are r²SCAN+rVV10's. In r²SCAN+rVV10 this slab is slightly lower with weak magnetic moments, which may be an artefact of the functional. The clean slab was relaxed in each semilocal method, also from one random shake, which found nothing lower by over 0.02 eV.", "method": {"rev-vdW-DF2": "Plane-wave PAW in the DFT code, with a cutoff of 420 eV (the middle of a smooth one), 3 × 3 k-points centred on Γ, Gaussian smearing of 0.15 eV extrapolated to zero, and a dipole correction. Sites and saddles were run without spin, unless a test of each found a lower magnetic state. Each site and saddle is converged to 0.03 eV/Å on DFT's own forces, and each saddle's DFT curvature along its path is negative or nearly zero, unless a doubt says otherwise. Forces had an SCF tolerance of 1e-6 eV an atom, which is looser than the default. Each energy had the default, and the program's search for lower electronic states. In a magnetic slab that search keeps the order of the slab's moments.", "r²SCAN+rVV10": "Converged in the same way in the same cell, with a cutoff of 450 eV. Its points began at rev-vdW-DF2's, and it had no search of its own for other sites or paths.", "RPBE": "Converged in the same way in the same cell, with a cutoff of 420 eV. Its points began at rev-vdW-DF2's, and it had no search of its own for other sites or paths.", "search": "The learned potential PET-MAD-S v1.6.0 and then PET-OMat-S v1.0.0, corrected to this case's 12 rev-vdW-DF2 points, proposed the structures. From 9 unlike places it found 2 sites and traced 3 paths between sites. Exchange with the surface's atoms isn't covered. Every energy here is DFT's, but which sites a saddle joins, and the stability of each point in other directions, rest on that corrected potential.", "left_out": "The energies have no zero-point or thermal part, and no spin–orbit coupling. The cell is neutral, and the surface has no defects but those named."}, "known_errors": ["Against 87 measured barriers on flat faces, mostly of metals, r²SCAN+rVV10's median error is 26% (0.08 eV), more often too high than too low, which misses our mark of 20%. Between cases that share an adatom or a substrate and differ by over 0.1 eV, it has the right order in 169 of 186 pairs, with a mean error of 47% of the mean difference. The measurements have errors too, and those of different laboratories sometimes differ severalfold. Only 9 of them aren't on metals (Ge(001), Si(001), TiO2(110), graphene), and there the median error is 31% (0.09 eV), or 26% in PBEsol.", "Against 26 measured adsorption energies of metal atoms, nearly all on metals, r²SCAN+rVV10's median error is 26% (0.53 eV; always guessing the measured median gives 15%), and it binds too strongly in 21. That misses our mark of 10%.", "A harder search from other starts, begun on another potential, was made for 19 random cases of this sort (4 slower ones, on the less symmetric faces above all, had not ended, and may do worse). It changed 1 of 18 barriers by over 0.03 eV (+0.12 eV), and 3 more had a value in only one of the searches. Rearranged structures are only met by chance, and it met one over 0.1 eV below the usual search's lowest in 4 of those cases. In one its lowest site was 0.1 eV (3%) lower.", "Thicker or wider slabs of this sort weren't tried with an adatom."], "meanings": "An adsorption energy is from the clean slab and the free atom, and is negative where the atom binds. A barrier for hopping is the highest saddle on the lowest route that was found from the adatom's lowest site to a copy of it, less that site's energy. A structure counts as rearranged, and not as a site, if an atom of the slab has left its place, or if the adatom lies over 2 Å below where it would touch the slab from above (by covalent radii).", "doubts": ["Some of these results are doubtful; see the notes after them."], "energies_eV": {"barrier for hopping, in the easiest direction": {"rev-vdW-DF2": 1.462, "r²SCAN+rVV10": 1.51, "RPBE": 1.332}, "adsorption energy": {"rev-vdW-DF2": -5.909, "r²SCAN+rVV10": -5.64, "RPBE": -4.866}}, "agreement_between_methods": ["The barrier for hopping spans 0.178 eV among these 3 methods, or 12% of their mean size.", "The adsorption energy spans 1.043 eV among these 3 methods, or 19% of their mean size.", "They agree on the sign of each energy that more than one of them gives."], "rates_per_second": {"about": "At 25, 100, 250 and 400 °C, for crossing one copy of that saddle from the site that its barrier counts from, by transition-state theory with no tunnelling or recrossing. Every method takes rev-vdW-DF2's prefactors, which treat the adatom alone, on a held slab, as a quantum harmonic oscillator. The prefactors haven't been checked against measurements, and an error of 0.1 eV in a barrier changes a rate 49-fold at 25 °C and 5.6-fold at 400 °C.", "hopping, in the easiest direction": {"prefactor": "2.4e12, 2.4e12, 2.4e12, 2.4e12 (from vibrations of 2.0, 3.9 and 5.5 THz at the site, and 3.3 and 5.4 THz across the saddle)", "rev-vdW-DF2": "4.7e-13, 4.3e-8, 2.0e-2, 2.7e1", "r²SCAN+rVV10": "7.2e-14, 9.7e-9, 6.8e-3, 1.2e1", "RPBE": "7.3e-11, 2.4e-6, 3.5e-1, 2.5e2", "fastest_over_slowest": "1.0e3, 2.5e2, 52, 22"}}, "routes_in_rev-vdW-DF2": {"barrier for hopping, in the easiest direction": "Routes of this height span the whole plane. On the corrected potential one of them has 1 move, of 3.0 Å, and advances by (3.0, 0.0) Å."}, "sites_and_saddles_in_rev-vdW-DF2": {"lowest site": {"nearest_neighbours_A": "2 Ru at 2.28", "height_over_the_clean_slab's_outermost_atom_A": 1.6, "most_displaced_atom_of_the_slab": "Al, by 0.14 Å", "adatom's_Bader_charge_e": -0.57, "adatom's_Hirshfeld_moment_muB": 0.0, "change_in_the_work_function_eV": -0.33, "atoms_around_the_adatom_A": "Re 0.00 0.00 0.00; Ru 1.57 0.00 -1.66; Ru -1.57 0.00 -1.66; Al 0.00 -2.20 -1.50; Al 0.00 2.20 -1.50; Al 0.00 0.00 -3.80; Al 2.98 2.16 -1.57; Al 2.98 -2.16 -1.57; Al -2.98 2.16 -1.57; Al -2.98 -2.16 -1.57"}, "saddle of the hop": {"energy_over_the_lowest_site_eV": 1.462, "nearest_neighbours_A": "1 Ru at 2.24, 1 Al at 2.37", "height_over_the_clean_slab's_outermost_atom_A": 1.65, "most_displaced_atom_of_the_slab": "Al, by 0.32 Å", "adatom's_Bader_charge_e": -0.68, "adatom's_Hirshfeld_moment_muB": 0.0, "change_in_the_work_function_eV": -0.3, "adatom's_rough_share_of_the_motion_along_the_path": 0.74, "atoms_around_the_adatom_A": "Re 0.00 0.00 0.00; Ru 0.52 -1.40 -1.67; Al -1.21 0.83 -1.86; Al 2.05 0.70 -1.58; Ru 0.47 2.68 -1.57; Ru -2.44 -1.38 -1.56; Ru 0.49 0.65 -3.76; Al -1.02 -3.52 -1.63; Ru 3.46 -1.46 -1.69; Al -1.06 -1.42 -3.79"}, "other site 1": {"energy_over_the_lowest_site_eV": 0.948, "nearest_neighbours_A": "2 Ru at 2.40, 2 Al at 2.46", "height_over_the_clean_slab's_outermost_atom_A": 1.62, "most_displaced_atom_of_the_slab": "Al, by 0.32 Å", "adatom's_Bader_charge_e": -0.71, "adatom's_Hirshfeld_moment_muB": 0.0, "change_in_the_work_function_eV": -0.36, "atoms_around_the_adatom_A": "Re 0.00 0.00 0.00; Ru 0.00 -1.87 -1.51; Ru 0.00 1.87 -1.50; Al -1.80 0.00 -1.67; Al 1.80 0.00 -1.67; Ru 0.00 0.00 -3.67; Ru 3.05 -2.17 -1.65; Ru -3.05 -2.17 -1.65; Ru -3.05 2.17 -1.65; Ru 3.05 2.17 -1.65"}}, "clean_surface": {"work_function_eV": {"rev-vdW-DF2": 4.91, "r²SCAN+rVV10": 4.83, "RPBE": 4.59}, "top_layer's_d_band_centre_from_the_Fermi_level_eV": {"rev-vdW-DF2": {"Ru": -0.86}}, "largest_Hirshfeld_moment_of_an_atom_muB": {"rev-vdW-DF2": 0.0, "r²SCAN+rVV10": 0.32, "RPBE": 0.0}}, "free_atom": {"moment_muB": {"rev-vdW-DF2": 5.0, "r²SCAN+rVV10": 5.0, "RPBE": 5.0}}, "notes_on_the_results": {"doubts": ["The clean slab is magnetic in r²SCAN+rVV10 (up to 0.32 μB on an atom), but not in rev-vdW-DF2 and RPBE. That magnetism may be an error of the functional, which its values then carry."]}, "run_times": ["r²SCAN+rVV10 relaxation of a clean slab (64 atoms): 1,254 s on 16 vCPUs (AMD EPYC).", "rev-vdW-DF2 relaxation of a clean slab, 2 runs (64 atoms): 90 to 283 s each on 16 vCPUs (AMD EPYC).", "search for sites and paths on the learned potential PET-MAD-S v1.6.0 (65 atoms): 160 s on 8 vCPUs (AMD EPYC).", "rev-vdW-DF2 single points that steer the search in the DFT code, 4 runs (65 atoms): 12 to 14 s each on one H100.", "search for sites and paths on the learned potential PET-OMat-S v1.0.0, corrected to the DFT points so far, 3 runs (65 atoms): 96 to 332 s each on 8 vCPUs (AMD EPYC, Intel Xeon).", "rev-vdW-DF2 points that settle a minimum, and its search for lower states, in the DFT code, 2 runs (65 atoms): 24 to 26 s each on one H100.", "rev-vdW-DF2 points that settle a saddle, and its search for lower states, in the DFT code (65 atoms): 44 s on one H100.", "rev-vdW-DF2 single point of a clean slab, with the search for lower states, in the DFT code (64 atoms): 183 s on 16 vCPUs (AMD EPYC).", "rev-vdW-DF2 states of a free atom in the DFT code (1 atoms): 17 s on 8 vCPUs (AMD EPYC).", "rev-vdW-DF2 single points for the adatom's vibrations in the DFT code, 2 runs (65 atoms): 19 to 20 s each on one H100.", "r²SCAN+rVV10 single point of a clean slab, with the search for lower states, in the DFT code (64 atoms): 363 s on 16 vCPUs (AMD EPYC).", "r²SCAN+rVV10 states of a free atom in the DFT code (1 atoms): 34 s on 8 vCPUs (AMD EPYC).", "r²SCAN+rVV10 points that settle a minimum, and its search for lower states, in the DFT code (65 atoms): 45 s on one H100.", "r²SCAN+rVV10 points that settle a saddle, and its search for lower states, in the DFT code (65 atoms): 69 s on one H100.", "RPBE relaxation of a clean slab, 2 runs (64 atoms): 79 to 199 s each on 16 vCPUs (AMD EPYC).", "RPBE single point of a clean slab, with the search for lower states, in the DFT code (64 atoms): 186 s on 16 vCPUs (AMD EPYC).", "RPBE states of a free atom in the DFT code (1 atoms): 10 s on 8 vCPUs (AMD EPYC).", "RPBE points that settle a minimum, and its search for lower states, in the DFT code (65 atoms): 27 s on one H100.", "RPBE points that settle a saddle, and its search for lower states, in the DFT code (65 atoms): 29 s on one H100."]}